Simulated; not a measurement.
{"formula": "Ru3Ir5", "space_group": "Pmm2", "property": "Mössbauer parameters", "of": {"nucleus": "193Ir"}, "method": {"name": "r²SCAN", "program": "dft", "known_error": "These runs use's own PAW data, which differ from the ground state's."}, "notes": ["Spin–orbit coupling is left out, which can move the gradients at and beside Ir. In our tests it moved some heavy elements' by next to nothing, and Bi's in Bi₂Se₃ by over half.", "Where the asymmetry is near 1, the signs and Vzz's axis say little."], "caution": "Some of these results are doubtful; see the notes after them.", "values": {"sites": {"Ir1": {"isomer_shift_mm_per_s": 0.15, "quadrupole_splitting_mm_per_s": -0.08, "Vzz_1e21_V_per_m2": -0.51, "asymmetry": 0.32, "Vzz_axis": "along a (towards a neighbouring Ir)"}, "Ir2": {"isomer_shift_mm_per_s": 0.0, "quadrupole_splitting_mm_per_s": -0.19, "Vzz_1e21_V_per_m2": -1.21, "asymmetry": 0.45, "Vzz_axis": "along a (towards a neighbouring Ir)"}, "Ir3": {"isomer_shift_mm_per_s": 0.16, "quadrupole_splitting_mm_per_s": 0.19, "Vzz_1e21_V_per_m2": 1.12, "asymmetry": 0.88, "Vzz_axis": "along b"}, "Ir4": {"isomer_shift_mm_per_s": 0.38, "quadrupole_splitting_mm_per_s": 0.08, "Vzz_1e21_V_per_m2": 0.49, "asymmetry": 0.73, "Vzz_axis": "along b"}, "Ir5": {"isomer_shift_mm_per_s": 0.52, "quadrupole_splitting_mm_per_s": -0.13, "Vzz_1e21_V_per_m2": -0.86, "asymmetry": 0.14, "Vzz_axis": "along b"}}, "mean_isomer_shift_mm_per_s": 0.24}, "structure": {"cell": {"a": 2.724, "b": 4.332, "c": 9.463}, "sites": [["Ru", "1a", 0, 0, 0], ["Ru", "1b", 0, 0.5, 0.1614], ["Ru", "1c", 0.5, 0, 0.2431], ["Ir", "1a", 0, 0, 0.4931], ["Ir", "1b", 0, 0.5, 0.6626], ["Ir", "1c", 0.5, 0, 0.7484], ["Ir", "1d", 0.5, 0.5, 0.4078], ["Ir", "1d", 0.5, 0.5, 0.9166]], "relaxed_in": "r²SCAN", "starting_structure": "a calculated one from the Alexandria database"}, "ground_state": {"method": "r²SCAN", "program": "dft", "energy_above_hull_meV_per_atom": 47, "magnetic_order": "none"}, "notes_on_the_results": {"notes": ["The parameters are for atoms at rest. Velocities are for the γ ray of 73 keV. The splitting has the sign of eQVzz, for the ground level's tabulated quadrupole moment Q of +751 mb (Stone, IAEA, INDC(NDS)-0833, 2021). A site's number counts its element's sites in the structure's order.", "At Ir1, a coarser mesh of k-points changes the quadrupole splitting by 0.01 mm/s.", "At Ir2, a coarser mesh of k-points changes the quadrupole splitting by 0.03 mm/s.", "At Ir4, a coarser mesh of k-points changes the quadrupole splitting by 0.01 mm/s.", "At Ir5, a coarser mesh of k-points changes the quadrupole splitting by 0.01 mm/s.", "By Löwdin's projections in the DFT code, Ir2's d orbitals hold 7.87 electrons, and dxy + dx²−y² − (dxz + dyz)/2 − dz² is −0.03, with z along the axis of Vzz; Ir3's d orbitals hold 7.86 electrons, and dxy + dx²−y² − (dxz + dyz)/2 − dz² is +0.09, with z along the axis of Vzz; Ir5's d orbitals hold 7.82 electrons, and dxy + dx²−y² − (dxz + dyz)/2 − dz² is +0.03, with z along the axis of Vzz. These counts move charge from anions to cations, so they compare only between sites with like neighbours, and to about 0.03 electron. A positive imbalance makes Vzz more positive, but uneven p orbitals, which aren't counted, often outweigh it.", "The isomer shift is against Ir metal, from the density at the nucleus by a straight line that is fitted to the measured shifts of 7 sites. So few sites make the known error itself unsure, and five of them are complex ions, which we calculated in salts of our own choice.", "The remaining notes are on the crystal's structure and ground state.", "Another structure of this formula, one from Alexandria in space group I-4m2, lies 36 meV per atom below the crystal."]}, "run_times": {"this_property": ["r²SCAN single point with electric field gradients (8 atoms, 3,528 k-points): 5.4 min on 4 vCPUs (Intel Xeon).", "r²SCAN single point with electric field gradients on a coarser k-mesh as a check (8 atoms, 1,650 k-points): 62 s on 4 vCPUs (Intel Xeon).", "r²SCAN single point (8 atoms, 792 k-points): 76 s on 4 vCPUs (Intel Xeon).", "Together these used 31 vCPU-minutes."]}}